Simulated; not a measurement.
{"formula": "RbMnZrS3", "space_group": "Cmcm", "property": "relaxed structure and formation energy", "method": {"name": "r²SCAN", "program": "dft", "known_error": "On magnetic metals in our tests, it missed measured formation enthalpies by 0.08 eV per atom and volumes by 2% on average. Its competing phases and elements may have used any of our builds. Put on one zero, their energies agreed within 0.13 meV per atom in nine of ten, but about one magnetic run in fifty ended in another state."}, "notes": ["A learned potential took the relaxation's first steps, and DFT finished it. No distortion of lower symmetry was looked for, except any that an order of spins or orbitals brings, so the crystal may be unstable against one.", "The hull is built from a list of measured and predicted phases of these elements, in the same method. Most of those were relaxed by a learned potential and then loosely by DFT, which in a few left the potential's cell as it was.", "In our tests the cohesive energies of 22 transition metals missed by 0.4 eV per atom on average, and a compound carries its elements' errors in proportion.", "The states at the Fermi level are averaged over about 0.1 eV.", "A label such as S1 counts that element's sites, in the structure's order.", "The formation energy is relative to bcc Rb, antiferromagnetic δ-Mn (lower in r²SCAN than its usual form), ω-Zr (lower in r²SCAN than its usual form) and orthorhombic S₈.", "Our list of phases has no other structure of this formula, so none was compared.", "Without a U, r²SCAN can turn an insulating sulfide or selenide with moments into a metal, as r²SCAN did GaV₄S₈ in our tests, though most such metals had no gap in HSE06 either.", "r²SCAN can give a metal moments that are too large, or that the real one lacks, and can choose the wrong order."], "caution": "Some of these results are doubtful; see the notes after them.", "structure": {"cell": {"a": 3.839, "b": 14.856, "c": 9.986}, "sites": [["Rb", "4c", 0, 0.261, 0.25], ["Mn", "4c", 0, 0.538, 0.25], ["Zr", "4a", 0, 0, 0], ["S", "4c", 0, 0.9438, 0.25], ["S", "8f", 0, 0.3826, 0.5493]], "relaxed_in": "r²SCAN", "before_relaxation": {"source": "a calculated one from the Alexandria database", "space_group": "Cmcm", "cell": {"a": 3.824, "b": 15.061, "c": 9.949}, "sites": [["Rb", "4c", 0, 0.2594, 0.25], ["Mn", "4c", 0, 0.5356, 0.25], ["Zr", "4a", 0, 0, 0], ["S", "4c", 0, 0.9421, 0.25], ["S", "8f", 0, 0.3838, 0.5516]]}}, "values": {"formation_energy_eV_per_atom": -1.564, "energy_above_hull_meV_per_atom": 16, "cohesive_energy_eV_per_atom": 4.65, "band_gap_eV": 0.0, "states_at_fermi_level_per_eV_per_atom": 0.22, "unenhanced_sommerfeld_coefficient_mJ_per_K2_per_mol_of_atoms": 0.51, "density_g_per_cm3": 3.82, "volume_Å3_per_atom": 23.73, "magnetic_order": "ferrimagnetic", "kind_of_order_is_decided_in_this_method": false, "net_moment_μB_per_formula_unit": 4.0, "dimensions_of_bonding": 3, "is_polar": false, "nearest_neighbours_Å": {"Mn–S": 2.33, "Zr–S": 2.63, "Rb–S": 3.33}, "neighbours": {"Rb": "8 S (2 at 3.33, 2 at 3.49 and 4 at 3.50 Å)", "Mn": "4 S (2 at 2.33 and 2 at 2.38 Å) and 4 Zr at 3.20 Å [MnS₄ tetrahedron, angles 107 to 119°]", "Zr": "6 S (2 at 2.63 and 4 at 2.64 Å) and 4 Mn at 3.20 Å [ZrS₆ octahedron, angles 87 to 93°]", "S1": "2 Mn at 2.38 Å (108° apart), 2 Zr at 2.63 Å and 2 Rb at 3.33 Å", "S2": "1 Mn at 2.33 Å, 2 Zr at 2.64 Å and 3 Rb (1 at 3.49 and 2 at 3.50 Å)"}, "shortest_distances_of_other_pairs_Å": {"Rb–Mn": 3.83, "Rb–Rb": 3.84, "Mn–Mn": 3.84, "Zr–Zr": 3.84}, "lowest_mixture_of_other_formulas": [{"formula": "Rb2Mn3S4", "space_group": "Ibam", "share_of_atoms": 0.5, "formation_energy_eV_per_atom": -1.313, "structure_is_from": "the Materials Project"}, {"formula": "RbZr2S4", "space_group": "P2/m", "share_of_atoms": 0.389, "formation_energy_eV_per_atom": -1.842, "structure_is_by_analogy": true}, {"formula": "ZrS", "space_group": "P-6m2", "share_of_atoms": 0.111, "formation_energy_eV_per_atom": -1.859, "structure_is_by_analogy": true}], "energy_above_that_mixture_meV_per_atom": 16}, "notes_on_the_results": {"notes": ["Through its 4 S, Mn shares edges with 4 Zr, and corners with 2 Mn (Mn–S–Mn 108°). Through its 6 S, Zr shares edges with 4 Mn and 2 Zr, and corners with 2 Zr (Zr–S–Zr 143°). That count leaves out Rb.", "The magnetic order is undecided, since the lowest states are too close to rank with confidence.", "It has no gap, as the valence and conduction bands overlap, by at least 0.57 eV."]}, "run_times": {"relaxation_and_ground_state": ["The learned potential PET-OMat, first guess at the structure, which DFT may not use (12 atoms): 8 s on 4 vCPUs (AMD EPYC).", "r²SCAN single point, 4 runs (12 atoms, spin-polarised): from 17 s (48 k-points) to 26 s (120 k-points, light settings) on 4 vCPUs (Intel Xeon), summing to 80 s.", "r²SCAN single point, 14 runs (spin-polarised): from 6 s (12 atoms, 180 k-points, light settings) to 47 s (48 atoms, 48 k-points, light settings) on 16 vCPUs, summing to 4.2 min.", "r²SCAN relaxation (12 atoms, 144 k-points, spin-polarised, 5 steps): 14 s on 16 vCPUs (Intel Xeon).", "r²SCAN single point with band energies, 4 runs (12 atoms, 320 k-points, spin-polarised): from 12 s (bands at 18 k-points) to 29 s (bands at 168 k-points) on 16 vCPUs, summing to 72 s.", "Together these used 96 vCPU-minutes."]}}